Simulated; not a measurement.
{"material": "amorphous SiO₂/largely crystalline HfO₂ with an oxide layer of 75% Al and 25% Sc", "family": "dipole layers between amorphous silica and largely crystalline hafnia", "design": {"dopant": "Sc", "codopant": "Al", "share": 75}, "added_cations_1e14_per_cm2": {"Al": 5.44, "Sc": 1.81}, "method": "Learned potentials made this structure. NEP89 quenched the two films, and PET-MAD relaxed them, and then, with every mass set to 25 u, melted the middle of the stack at 5000 K, held it at 3200 K for 4.5 ps, cooled it to 1400 K in 9 ps and then to 100 K, and relaxed it. r²SCAN at 500 eV (PAW, Γ point, dipole correction) then relaxed it for up to 12 steps, towards 0.12 eV/Å. Atoms tagged 0 stayed where the potentials put them, and those tagged 2 moved as one body. The undoped stacks' and crystalline oxides' values were calculated beforehand in the DFT code, with the same PAW files. A threshold shift is the vacuum step of a blank, which is the same stack with a layer of HfO₂, less this stack's.", "check_against_measurements": "This method missed its check: for six elements, differences between mean shifts were 0.32 V off, where 0.25 was allowed and predicting no change gives 0.44. That supports a large change's direction, and not its size. The other quantities are unchecked. Measured with Al alone, in other stacks: +40 mV for each 10¹⁴/cm² (Suarez-Segovia et al., IEEE Electron Device Letters), and +0.12 V for 0.56 nm of its oxide (Zheng et al., IEEE Transactions on Electron Devices, 2022). Measured with Sc alone, in other stacks: −0.05 V for a whole film of its oxide, with fixed charge taken out (Adachi et al., ECS Transactions 11(4), 157, 2007).", "limits": "There is no silicon channel, gate metal or fixed charge, and the layer was put at the interface by hand. The potentials have no explicit long-range electrostatics. PET-MAD's energies favour large dipoles more than r²SCAN's do, so it probably exaggerates differences between layers. The slab's free faces can set its gap. The melt's height is fixed by an assumed volume for each oxide, which the added thickness mostly repeats.", "note": "This is one small glass. Its step scatters from glass to glass by 0.6 to 1.2 V, depending on the layer, so only the mean of many is a prediction. A state's shares are as the DFT code divides it among the atoms, and another division would give other shares.", "zero_of_the_shifts": "The blank only adds HfO₂ to HfO₂, which should shift nothing, yet its vacuum step lies 0.26 ± 0.05 V from that of the stack with no layer, for an unknown cause. So the zero of these shifts is unsure by about that much, and those from the blank were mostly more negative than the measured ones.", "threshold_shift_of_all_cells_V": {"mean": 0.098, "standard_error": 0.076, "cells": 128, "mean_from_the_stack_with_no_layer": 0.363}, "r2SCAN": {"vacuum_step_hafnia_less_silica_eV": -2.409, "slab_gap_eV": 3.416, "highest_filled_state_shares": {"Si": 0.04, "O": 0.95, "Hf": 0.0, "Sc": 0.0, "Al": 0.0}, "lowest_empty_state_shares": {"Si": 0.0, "O": 0.39, "Hf": 0.6, "Sc": 0.0, "Al": 0.0}, "threshold_shift_V": 0.9, "largest_force_left_eV_per_angstrom": 0.143, "dopants": {"Al": {"effective_coordination_number": 4.17, "oxygen_bond_angstrom": 1.801, "share_of_its_oxygens_on_Si": 0.3, "share_of_its_oxygens_on_Hf": 0.6}, "Sc": {"effective_coordination_number": 3.98, "oxygen_bond_angstrom": 2.015, "share_of_its_oxygens_on_Si": 0.22, "share_of_its_oxygens_on_Hf": 0.67}}, "Si_O_Si_bridges": 44, "oxygens_on_one_Si": 9, "O_O_bonds": 0}, "structure_from_the_learned_potentials": {"cell_angstrom": [10.5, 10.5, 29.0], "elements": "Si O O O O O O Si O Si O O Si O Si Si O O O O O O O Si O Si Si Si O Si O O Si O Si O O O Si Si O O O O O O Si Si O O O O O O Si Si O O O O O Si Si O O O O Si O Si O Si O Hf Hf O Hf Hf Hf O O Hf Hf O O Hf Hf O Hf O O O O O O O Hf O Hf Hf O O O Hf O O O O O O Hf O O Hf O O O Hf O O O Hf O O O Hf O Hf O O O O O O O Hf Hf O Hf Hf O O O O O Sc O Al O Al O Sc O Al O O Al Al O Al O O O O", "tags": "00010101010100010110011010101001110000010110100111100011001011001011111012222121222122121121212221111221221122111111122222211221112121211221211111111111111111111111", "positions_angstrom": [[4.192, 7.309, 6.567], [10.113, 2.678, 7.243], [5.676, 0.878, 5.445], [5.038, 4.611, 12.196], [7.445, 2.252, 6.951], [3.018, 9.184, 12.249], [2.158, 2.069, 6.722], [4.633, 8.891, 12.163], [2.629, 6.923, 6.34], [0.422, 2.77, 12.161], [1.363, 6.406, 8.668], [2.531, 5.41, 11.019], [7.486, 5.762, 8.902], [6.693, 7.176, 8.788], [5.198, 10.013, 6.264], [8.017, 0.381, 10.004], [8.448, 8.192, 6.701], [7.766, 4.974, 10.24], [9.216, 7.228, 14.725], [10.499, 6.681, 6.3], [5.989, 3.708, 5.577], [3.918, 3.504, 10.012], [1.244, 7.55, 11.196], [3.377, 1.341, 7.517], [0.318, 9.546, 12.493], [1.363, 6.176, 7.04], [9.656, 0.102, 12.758], [5.959, 2.256, 6.327], [4.966, 7.818, 13.314], [1.162, 3.162, 7.403], [6.44, 9.789, 7.285], [7.906, 4.524, 12.572], [1.216, 6.14, 10.333], [8.741, 0.21, 11.461], [8.837, 1.728, 7.548], [5.156, 6.067, 6.208], [8.263, 9.516, 9.104], [6.666, 4.734, 7.947], [5.213, 7.354, 9.405], [8.946, 4.586, 11.265], [4.788, 8.552, 5.661], [6.317, 2.305, 12.277], [4.893, 5.903, 9.991], [4.737, 2.256, 7.427], [6.451, 0.659, 10.274], [1.644, 3.34, 8.959], [6.424, 5.077, 6.353], [5.469, 1.119, 11.507], [5.468, 10.27, 12.531], [0.647, 3.948, 13.231], [9.616, 3.109, 11.264], [8.926, 6.031, 8.218], [8.643, 1.626, 9.155], [3.774, 10.405, 6.933], [6.387, 3.85, 12.827], [7.954, 7.232, 15.72], [4.245, 7.67, 8.165], [7.83, 5.786, 5.853], [3.961, 1.405, 11.153], [1.404, 4.589, 6.717], [1.581, 7.984, 14.052], [1.563, 8.527, 12.426], [8.938, 6.659, 6.708], [8.978, 0.225, 6.936], [10.425, 1.52, 13.188], [2.813, 1.052, 9.015], [10.252, 5.533, 10.859], [2.779, 2.307, 10.086], [1.668, 2.291, 11.323], [4.073, 4.835, 10.856], [8.453, 6.726, 17.21], [8.029, 9.513, 7.493], [7.848, 9.698, 19.931], [9.579, 1.517, 23.128], [4.331, 9.351, 22.027], [0.832, 7.912, 23.552], [6.08, 1.516, 23.129], [0.871, 3.034, 18.249], [9.579, 6.767, 23.127], [4.3, 9.575, 19.882], [2.581, 8.234, 21.735], [7.828, 9.354, 22.03], [2.58, 6.763, 23.124], [4.929, 0.544, 15.639], [0.826, 5.471, 23.494], [0.83, 4.1, 22.026], [9.402, 5.576, 19.405], [7.825, 5.473, 23.5], [2.739, 0.644, 19.456], [0.999, 9.607, 19.721], [7.831, 2.666, 23.554], [7.82, 1.634, 18.972], [6.08, 2.986, 21.739], [7.885, 1.291, 16.213], [7.831, 7.915, 23.555], [4.329, 7.912, 23.553], [7.828, 4.103, 22.028], [2.138, 4.707, 17.813], [7.67, 8.371, 18.28], [6.112, 0.588, 19.526], [1.74, 0.184, 15.287], [2.58, 2.984, 21.733], [4.328, 2.662, 23.553], [9.924, 1.323, 15.471], [7.825, 0.224, 23.503], [9.568, 0.264, 21.543], [6.396, 4.186, 17.366], [9.607, 9.179, 18.155], [0.832, 2.662, 23.552], [2.575, 0.259, 21.542], [2.384, 5.78, 19.448], [7.837, 6.851, 19.68], [2.732, 7.568, 18.622], [3.209, 1.318, 16.179], [4.285, 4.944, 19.754], [0.842, 5.54, 15.376], [3.917, 8.308, 15.895], [0.83, 9.35, 22.026], [9.578, 8.238, 21.739], [6.075, 0.263, 21.543], [0.826, 0.221, 23.496], [4.33, 4.101, 22.026], [2.576, 5.509, 21.541], [10.088, 1.455, 17.518], [0.434, 6.831, 19.175], [6.08, 6.764, 23.128], [6.074, 5.512, 21.541], [6.166, 5.476, 19.31], [0.804, 1.64, 19.735], [1.046, 8.171, 16.538], [4.33, 0.221, 23.498], [6.093, 9.802, 17.986], [6.081, 8.237, 21.739], [4.501, 1.654, 19.61], [9.567, 5.513, 21.542], [8.029, 2.947, 17.428], [9.683, 0.331, 19.351], [9.579, 2.988, 21.739], [2.58, 1.514, 23.126], [4.329, 8.63, 17.988], [4.329, 5.47, 23.497], [3.005, 10.166, 17.61], [9.589, 4.126, 17.928], [0.788, 4.377, 19.918], [4.242, 5.644, 15.499], [2.608, 4.603, 15.934], [7.468, 8.774, 16.115], [0.824, 8.354, 18.369], [5.736, 7.166, 18.262], [0.368, 7.192, 15.184], [5.046, 8.402, 10.652], [6.755, 0.007, 15.256], [6.294, 3.787, 14.424], [2.273, 8.996, 15.515], [7.744, 4.278, 19.835], [4.013, 3.169, 15.897], [4.945, 7.145, 14.899], [0.107, 4.053, 14.862], [1.182, 2.894, 15.834], [5.427, 4.302, 15.789], [9.179, 3.189, 15.402], [2.584, 2.06, 17.963], [8.873, 10.461, 14.197], [6.584, 6.548, 15.235]]}, "structure_after_r2SCAN": {"cell_angstrom": [10.5, 10.5, 29.0], "elements": "Si O O O O O O Si O Si O O Si O Si Si O O O O O O O Si O Si Si Si O Si O O Si O Si O O O Si Si O O O O O O Si Si O O O O O O Si Si O O O O O Si Si O O O O Si O Si O Si O Hf Hf O Hf Hf Hf O O Hf Hf O O Hf Hf O Hf O O O O O O O Hf O Hf Hf O O O Hf O O O O O O Hf O O Hf O O O Hf O O O Hf O O O Hf O Hf O O O O O O O Hf Hf O Hf Hf O O O O O Sc O Al O Al O Sc O Al O O Al Al O Al O O O O", "tags": "00010101010100010110011010101001110000010110100111100011001011001011111012222121222122121121212221111221221122111111122222211221112121211221211111111111111111111111", "positions_angstrom": [[4.192, 7.309, 6.567], [10.113, 2.678, 7.243], [5.676, 0.878, 5.445], [5.07, 4.596, 12.216], [7.445, 2.252, 6.951], [3.069, 9.301, 12.153], [2.158, 2.069, 6.722], [4.666, 9.029, 12.016], [2.629, 6.923, 6.34], [0.322, 2.802, 11.889], [1.363, 6.406, 8.668], [2.492, 5.376, 11.068], [7.486, 5.762, 8.902], [6.693, 7.176, 8.788], [5.198, 10.013, 6.264], [7.923, 0.39, 9.918], [8.448, 8.192, 6.701], [7.694, 5.116, 10.321], [8.759, 7.248, 14.226], [10.499, 6.681, 6.3], [5.989, 3.708, 5.577], [3.911, 3.559, 9.98], [1.403, 7.63, 10.982], [3.377, 1.341, 7.517], [0.462, 9.822, 11.808], [1.363, 6.176, 7.04], [9.69, 0.042, 12.425], [5.959, 2.256, 6.327], [5.103, 8.024, 13.174], [1.162, 3.162, 7.403], [6.44, 9.789, 7.285], [7.99, 4.532, 12.601], [1.236, 6.165, 10.304], [8.488, 0.142, 11.406], [8.837, 1.728, 7.548], [5.156, 6.067, 6.208], [8.263, 9.516, 9.104], [6.666, 4.734, 7.947], [5.213, 7.354, 9.405], [8.958, 4.701, 11.218], [4.788, 8.552, 5.661], [6.425, 2.355, 12.126], [4.857, 5.976, 10.103], [4.737, 2.256, 7.427], [6.348, 0.726, 10.088], [1.644, 3.34, 8.959], [6.424, 5.077, 6.353], [5.489, 1.234, 11.376], [5.526, 10.4, 12.443], [0.532, 3.998, 12.936], [9.592, 3.242, 10.937], [8.926, 6.031, 8.218], [8.643, 1.626, 9.155], [3.774, 10.405, 6.933], [6.454, 3.842, 12.783], [7.533, 7.155, 15.246], [4.245, 7.67, 8.165], [7.83, 5.786, 5.853], [3.963, 1.505, 11.152], [1.404, 4.589, 6.717], [1.25, 8.205, 13.69], [1.571, 8.708, 12.129], [8.938, 6.659, 6.708], [8.978, 0.225, 6.936], [10.177, 1.584, 12.826], [2.813, 1.052, 9.015], [10.232, 5.703, 10.88], [2.759, 2.354, 10.029], [1.644, 2.253, 11.242], [4.054, 4.847, 10.89], [8.092, 6.757, 16.746], [8.029, 9.513, 7.493], [7.328, 9.883, 19.325], [9.065, 1.704, 22.511], [3.817, 9.538, 21.41], [0.318, 8.099, 22.935], [5.566, 1.703, 22.512], [0.373, 3.166, 17.637], [9.065, 6.954, 22.51], [3.767, 9.722, 19.3], [2.067, 8.421, 21.118], [7.315, 9.541, 21.414], [2.066, 6.951, 22.507], [4.474, 0.71, 15.168], [0.313, 5.658, 22.877], [0.316, 4.287, 21.409], [8.849, 5.669, 18.692], [7.311, 5.66, 22.884], [2.222, 0.76, 18.843], [0.481, 9.748, 19.126], [7.317, 2.853, 22.938], [7.297, 1.766, 18.146], [5.566, 3.173, 21.122], [7.526, 1.151, 15.425], [7.317, 8.102, 22.938], [3.815, 8.099, 22.936], [7.314, 4.29, 21.412], [1.695, 4.812, 17.192], [7.166, 8.473, 17.742], [5.66, 0.772, 18.875], [1.311, 0.378, 14.792], [2.066, 3.171, 21.117], [3.814, 2.85, 22.936], [9.706, 1.244, 14.971], [7.311, 0.411, 22.886], [9.054, 0.452, 20.927], [5.89, 4.3, 16.926], [9.075, 9.272, 17.603], [0.318, 2.849, 22.935], [2.062, 0.447, 20.925], [1.861, 5.876, 18.836], [7.306, 6.987, 19.1], [2.229, 7.681, 18.101], [2.778, 1.578, 15.612], [3.768, 5.027, 19.192], [0.324, 5.698, 14.9], [3.532, 8.44, 15.449], [0.316, 9.537, 21.41], [9.065, 8.425, 21.122], [5.561, 0.45, 20.926], [0.313, 0.408, 22.879], [3.816, 4.288, 21.409], [2.063, 5.696, 20.925], [9.688, 1.478, 16.959], [-0.076, 6.923, 18.619], [5.566, 6.951, 22.511], [5.56, 5.7, 20.924], [5.65, 5.534, 18.714], [0.315, 1.778, 19.147], [0.553, 8.335, 16.071], [3.816, 0.408, 22.882], [5.601, 9.895, 17.405], [5.567, 8.424, 21.123], [4.005, 1.752, 18.969], [9.054, 5.7, 20.925], [7.489, 2.98, 16.431], [9.168, 0.489, 18.725], [9.066, 3.175, 21.122], [2.066, 1.702, 22.509], [3.85, 8.716, 17.519], [3.816, 5.657, 22.88], [2.468, 10.213, 16.963], [9.007, 4.117, 17.28], [0.256, 4.505, 19.276], [3.797, 5.812, 14.965], [2.151, 4.767, 15.288], [6.856, 8.64, 15.557], [0.28, 8.455, 17.856], [5.222, 7.235, 17.65], [-0.068, 7.383, 14.679], [5.083, 8.526, 10.54], [6.161, -0.053, 14.681], [6.26, 3.663, 14.405], [1.883, 9.235, 15.277], [7.264, 4.445, 19.316], [3.618, 3.374, 15.271], [4.666, 7.282, 14.648], [-0.339, 4.157, 14.419], [0.789, 3.03, 15.382], [5.053, 4.56, 15.324], [8.838, 3.135, 14.832], [2.128, 2.181, 17.399], [9.188, 10.102, 13.886], [6.188, 6.288, 14.914]]}, "run_times": ["melt and quench of 2 cells with the learned potential PET-MAD, 64 runs (164 atoms): 2,439 to 7,395 s each on 4 vCPUs (AMD EPYC, Intel Xeon).", "r²SCAN relaxation, 128 runs (164 atoms): 96 to 941 s each on 16 vCPUs (AMD EPYC, Intel Xeon).", "HSE06 single point, 4 runs (164 atoms): 360 to 808 s each on 16 vCPUs (AMD EPYC, Intel Xeon)."]}